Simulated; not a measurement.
{"material": "amorphous SiO₂/largely crystalline HfO₂ with an oxide layer of 50% Nd and 50% P", "family": "dipole layers between amorphous silica and largely crystalline hafnia", "design": {"dopant": "Nd", "codopant": "P", "share": 50}, "added_cations_1e14_per_cm2": {"Nd": 3.63, "P": 3.63}, "method": "Learned potentials made this structure. NEP89 quenched the two films, and PET-MAD relaxed them, and then, with every mass set to 25 u, melted the middle of the stack at 5000 K, held it at 3200 K for 4.5 ps, cooled it to 1400 K in 9 ps and then to 100 K, and relaxed it. r²SCAN in our DFT code at 500 eV (PAW, Γ point, dipole correction) then relaxed it for up to 12 steps, towards 0.12 eV/Å. Atoms tagged 0 stayed where the potentials put them, and those tagged 2 moved as one body. The undoped stacks' and crystalline oxides' values were calculated beforehand in our DFT code, with the same PAW files. A threshold shift is the vacuum step of a blank, which is the same stack with a layer of HfO₂, less this stack's. The learned potential is poor for open 4f shells, so it melted La in place of Nd, and only the DFT relaxation tells the two apart. There Nd is trivalent, with its 4f electrons held in the core, so their levels are left out of the gap. In trials with P alone, no chain of bonds joined the silica to the hafnia in 3 of 16 cells. The shift of such a cell is that of two separate faces with the oxide between them, and not of a bonded gate stack.", "check_against_measurements": "This method missed its check: for six elements, differences between mean shifts were 0.32 V off, where 0.25 was allowed and predicting no change gives 0.44. That supports a large change's direction, and not its size. The other quantities are unchecked. No measured shift was compared for Nd. No measured shift was compared for P.", "limits": "There is no silicon channel, gate metal or fixed charge, and the layer was put at the interface by hand. The potentials have no explicit long-range electrostatics. PET-MAD's energies favour large dipoles more than r²SCAN's do, so it probably exaggerates differences between layers. The slab's free faces can set its gap. The melt's height is fixed by an assumed volume for each oxide, which the added thickness mostly repeats.", "note": "This is one small glass. Its step scatters from glass to glass by 0.6 to 1.2 V, depending on the layer, so only the mean of many is a prediction. A state's shares are as our DFT code divides it among the atoms, and another division would give other shares.", "caution": "Some of these results are doubtful; see the notes after them.", "zero_of_the_shifts": "The blank only adds HfO₂ to HfO₂, which should shift nothing, yet its vacuum step lies 0.26 ± 0.05 V from that of the stack with no layer, for an unknown cause. So the zero of these shifts is unsure by about that much, and those from the blank were mostly more negative than the measured ones.", "threshold_shift_of_all_cells_V": {"mean": -0.519, "standard_error": 0.081, "cells": 128, "mean_from_the_stack_with_no_layer": -0.254}, "r2SCAN": {"vacuum_step_hafnia_less_silica_eV": -1.158, "slab_gap_eV": 3.842, "highest_filled_state_shares": {"O": 0.92, "Si": 0.0, "Hf": 0.0, "Nd": 0.07, "P": 0.0}, "lowest_empty_state_shares": {"O": 0.4, "Si": 0.0, "Hf": 0.59, "Nd": 0.0, "P": 0.0}, "threshold_shift_V": -0.257, "largest_force_left_eV_per_angstrom": 0.11, "dopants": {"Nd": {"effective_coordination_number": 5.23, "oxygen_bond_angstrom": 2.381, "share_of_its_oxygens_on_Si": 0.15, "share_of_its_oxygens_on_Hf": 0.45}, "P": {"effective_coordination_number": 3.97, "oxygen_bond_angstrom": 1.539, "share_of_its_oxygens_on_Si": 0.06, "share_of_its_oxygens_on_Hf": 0.5}}, "Si_O_Si_bridges": 46, "oxygens_on_one_Si": 4, "O_O_bonds": 0}, "structure_from_the_learned_potentials": {"cell_angstrom": [10.5, 10.5, 30.0], "elements": "O O O O O Si Si O Si Si Si O Si Si O O O Si O Si Si O O Si Si Si O O O O O Si O O O O O O O O Si O O O Si O O O O O O O O Si O O O Si Si O Si Si Si O Si O Si O O O O O Hf O O O Hf O Hf O O O O O O O Hf O O O Hf Hf O O O O Hf O O O O O O Hf Hf O Hf O Hf O O Hf O O Hf Hf O O Hf O Hf O Hf O Hf O Hf O O Hf O Hf O O Hf O O O O O O O Hf Hf Nd P O O O O O P O O O Nd O O O O O O Nd P O O Nd P", "tags": "101011000000111100101101001100010011001110100001010111001011010010110110211222221212112212212221212111111112222111222112211211122212121221211211111111111111111111111111", "positions_angstrom": [[9.976, 7.42, 10.925], [6.463, 9.793, 5.366], [8.402, 5.772, 12.33], [7.145, 3.904, 5.747], [5.91, 5.034, 12.571], [9.385, 0.767, 9.148], [5.062, 9.721, 6.204], [4.737, 3.018, 6.29], [2.286, 0.317, 6.283], [1.471, 7.931, 7.552], [6.609, 5.971, 8.639], [3.157, 4.156, 8.02], [2.186, 5.566, 11.954], [9.751, 5.873, 11.388], [1.26, 8.119, 9.146], [3.222, 4.54, 12.694], [5.326, 6.929, 8.264], [5.747, 4.28, 6.481], [2.53, 7.027, 12.489], [3.699, 2.698, 7.48], [0.394, 8.685, 10.384], [4.84, 3.347, 10.926], [3.79, 0.089, 5.647], [4.719, 3.936, 12.425], [8.681, 3.822, 6.314], [6.807, 9.943, 8.633], [9.98, 9.964, 9.934], [4.104, 8.936, 11.835], [4.597, 8.189, 6.094], [6.177, 4.528, 8.032], [0.676, 4.201, 8.658], [3.987, 2.18, 10.198], [8.748, 3.639, 7.934], [8.982, 10.395, 5.427], [0.571, 5.309, 12.177], [6.751, 6.048, 10.247], [1.889, 9.407, 6.995], [8.011, 6.479, 7.918], [9.78, 2.187, 9.853], [7.76, 0.692, 9.102], [2.155, 4.161, 9.303], [4.516, 2.015, 8.698], [4.914, 2.675, 13.434], [9.978, 0.842, 7.643], [9.97, 1.032, 6.027], [5.452, 10.163, 7.743], [8.366, 7.775, 5.604], [2.446, 2.757, 10.12], [2.732, 6.909, 7.3], [1.402, 9.17, 11.551], [0.962, 0.732, 5.419], [2.454, 9.282, 13.964], [4.158, 0.759, 10.896], [2.646, 8.646, 12.492], [9.45, 2.54, 5.668], [2.49, 1.681, 7.157], [6.625, 7.629, 12.548], [7.912, 9.303, 5.945], [5.164, 10.049, 11.344], [6.138, 9.532, 10.113], [9.066, 6.73, 6.658], [6.822, 6.225, 11.868], [4.341, 6.862, 6.955], [4.889, 5.607, 6.05], [6.124, 1.55, 13.547], [9.337, 5.275, 5.977], [9.744, 3.673, 9.191], [5.955, 0.189, 12.646], [0.046, 7.358, 6.989], [2.401, 5.391, 10.334], [9.33, 4.816, 10.242], [7.828, 9.237, 7.578], [9.637, 9.313, 23.094], [1.357, 4.146, 18.754], [3.919, 4.016, 18.914], [0.25, 0.563, 22.815], [6.968, 7.562, 24.185], [5.817, 2.313, 24.624], [4.378, 2.311, 23.105], [3.009, 9.304, 24.567], [9.365, 7.628, 18.998], [0.565, 5.813, 24.63], [9.298, 4.104, 19.032], [5.818, 5.816, 24.624], [4.782, 2.589, 16.856], [9.43, 9.294, 21.012], [6.969, 4.064, 24.19], [3.008, 5.808, 24.578], [4.083, 9.268, 21.044], [0.25, 4.061, 22.818], [9.634, 2.313, 23.097], [2.86, 7.58, 20.434], [2.972, 0.561, 22.619], [5.497, 4.061, 22.809], [3.009, 2.303, 24.583], [1.393, 9.89, 17.528], [9.636, 5.813, 23.093], [4.157, 2.355, 20.944], [0.565, 2.31, 24.634], [9.369, 2.366, 20.929], [6.886, 2.022, 20.375], [4.226, 0.606, 18.927], [1.409, 7.46, 18.954], [5.288, 2.341, 19.123], [0.126, 5.865, 19.235], [9.598, 6.214, 14.824], [0.267, 9.19, 19.017], [5.499, 7.559, 22.799], [4.38, 5.809, 23.104], [2.975, 7.549, 22.619], [8.256, 2.317, 24.562], [8.08, 7.656, 20.508], [6.556, 1.211, 17.659], [4.112, 5.718, 20.92], [1.717, 7.558, 24.204], [1.716, 4.058, 24.21], [8.225, 4.063, 22.605], [4.22, 7.477, 18.984], [5.242, 5.709, 19.124], [8.225, 0.567, 22.605], [6.966, 0.564, 24.188], [1.588, 5.754, 20.731], [3.053, 0.47, 20.519], [8.256, 9.314, 24.555], [2.65, 4.04, 20.498], [1.659, 2.105, 20.253], [8.217, 0.488, 20.494], [2.973, 4.051, 22.626], [0.566, 9.311, 24.632], [4.382, 9.309, 23.096], [6.826, 6.054, 20.406], [1.718, 0.559, 24.206], [1.572, 5.656, 15.414], [0.253, 7.564, 22.81], [7.904, 4.092, 20.438], [5.817, 9.313, 24.618], [8.257, 5.817, 24.557], [1.651, 9.507, 20.398], [8.227, 7.561, 22.603], [6.475, 4.035, 18.985], [9.33, 5.823, 20.933], [5.495, 0.563, 22.803], [0.007, 2.467, 19.125], [1.365, 9.773, 15.585], [2.711, 3.974, 16.675], [6.147, 2.018, 16.401], [10.378, 5.931, 17.171], [5.208, 7.754, 15.784], [7.502, 2.279, 13.303], [6.75, 5.878, 15.326], [10.212, 0.43, 15.328], [0.346, 1.834, 15.624], [1.867, 1.516, 15.516], [7.086, 9.362, 19.899], [4.605, 5.445, 16.765], [8.336, 4.113, 14.364], [6.438, 6.72, 17.695], [10.364, 2.924, 14.704], [7.16, 3.071, 16.062], [0.504, 7.965, 15.734], [7.48, 9.16, 16.415], [9.659, 0.551, 19.047], [5.767, 9.248, 17.798], [0.289, 6.41, 15.78], [5.947, 1.054, 15.161], [0.135, 2.306, 17.082], [7.706, 8.105, 14.639], [5.718, 6.423, 16.322]]}, "structure_after_r2SCAN": {"cell_angstrom": [10.5, 10.5, 30.0], "elements": "O O O O O Si Si O Si Si Si O Si Si O O O Si O Si Si O O Si Si Si O O O O O Si O O O O O O O O Si O O O Si O O O O O O O O Si O O O Si Si O Si Si Si O Si O Si O O O O O Hf O O O Hf O Hf O O O O O O O Hf O O O Hf Hf O O O O Hf O O O O O O Hf Hf O Hf O Hf O O Hf O O Hf Hf O O Hf O Hf O Hf O Hf O Hf O O Hf O Hf O O Hf O O O O O O O Hf Hf Nd P O O O O O P O O O Nd O O O O O O Nd P O O Nd P", "tags": "101011000000111100101101001100010011001110100001010111001011010010110110211222221212112212212221212111111112222111222112211211122212121221211211111111111111111111111111", "positions_angstrom": [[9.977, 7.401, 10.95], [6.463, 9.793, 5.366], [8.399, 5.682, 12.319], [7.145, 3.904, 5.747], [5.837, 5.037, 12.506], [9.394, 0.757, 9.158], [5.062, 9.721, 6.204], [4.737, 3.018, 6.29], [2.286, 0.317, 6.283], [1.471, 7.931, 7.552], [6.609, 5.971, 8.639], [3.157, 4.156, 8.02], [2.198, 5.483, 11.933], [9.75, 5.838, 11.374], [1.257, 8.106, 9.147], [3.203, 4.428, 12.674], [5.326, 6.929, 8.264], [5.747, 4.28, 6.481], [2.546, 6.939, 12.473], [3.699, 2.698, 7.48], [0.405, 8.664, 10.396], [4.837, 3.208, 10.945], [3.79, 0.089, 5.647], [4.719, 3.873, 12.408], [8.681, 3.822, 6.314], [6.807, 9.943, 8.633], [10.002, 9.955, 9.949], [4.147, 8.811, 11.714], [4.597, 8.189, 6.094], [6.177, 4.528, 8.032], [0.676, 4.201, 8.658], [3.938, 2.104, 10.183], [8.748, 3.639, 7.934], [8.982, 10.395, 5.427], [0.582, 5.223, 12.093], [6.762, 6.038, 10.238], [1.889, 9.407, 6.995], [8.011, 6.479, 7.918], [9.787, 2.183, 9.853], [7.766, 0.68, 9.117], [2.156, 4.137, 9.294], [4.516, 2.015, 8.698], [4.968, 2.644, 13.449], [9.978, 0.842, 7.643], [9.97, 1.032, 6.027], [5.452, 10.163, 7.743], [8.366, 7.775, 5.604], [2.42, 2.721, 10.092], [2.732, 6.909, 7.3], [1.432, 9.105, 11.569], [0.962, 0.732, 5.419], [2.681, 9.181, 13.913], [4.04, 0.629, 10.775], [2.721, 8.547, 12.43], [9.45, 2.54, 5.668], [2.49, 1.681, 7.157], [6.702, 7.592, 12.533], [7.912, 9.303, 5.945], [5.129, 9.991, 11.228], [6.144, 9.454, 10.055], [9.066, 6.73, 6.658], [6.824, 6.179, 11.856], [4.341, 6.862, 6.955], [4.889, 5.607, 6.05], [6.217, 1.541, 13.339], [9.337, 5.275, 5.977], [9.744, 3.664, 9.185], [5.958, 0.236, 12.411], [0.046, 7.358, 6.989], [2.454, 5.355, 10.318], [9.309, 4.829, 10.198], [7.828, 9.237, 7.578], [9.732, 8.914, 22.709], [1.464, 3.735, 18.302], [4.023, 3.66, 18.545], [0.345, 0.164, 22.43], [7.064, 7.163, 23.8], [5.912, 1.914, 24.239], [4.473, 1.912, 22.72], [3.104, 8.905, 24.182], [9.468, 7.231, 18.645], [0.66, 5.414, 24.245], [9.406, 3.73, 18.681], [5.913, 5.417, 24.239], [4.974, 2.291, 16.562], [9.53, 8.897, 20.624], [7.064, 3.664, 23.805], [3.103, 5.408, 24.193], [4.191, 8.883, 20.653], [0.346, 3.662, 22.433], [9.73, 1.914, 22.712], [2.956, 7.197, 20.055], [3.067, 0.162, 22.234], [5.593, 3.662, 22.424], [3.104, 1.904, 24.198], [1.531, 9.744, 17.398], [9.731, 5.414, 22.708], [4.237, 1.954, 20.562], [0.661, 1.911, 24.249], [9.472, 1.975, 20.546], [6.98, 1.649, 20.047], [4.366, 0.21, 18.545], [1.499, 7.098, 18.586], [5.391, 1.974, 18.792], [0.218, 5.474, 18.858], [9.865, 6.08, 14.471], [0.337, 8.815, 18.761], [5.594, 7.16, 22.414], [4.475, 5.41, 22.719], [3.07, 7.15, 22.234], [8.351, 1.917, 24.177], [8.164, 7.252, 20.129], [6.731, 0.892, 17.372], [4.202, 5.327, 20.553], [1.812, 7.159, 23.819], [1.811, 3.659, 23.825], [8.32, 3.664, 22.22], [4.316, 7.104, 18.62], [5.36, 5.352, 18.815], [8.32, 0.168, 22.22], [7.061, 0.164, 23.803], [1.678, 5.332, 20.327], [3.144, 0.061, 20.12], [8.352, 8.914, 24.17], [2.732, 3.627, 20.106], [1.757, 1.704, 19.843], [8.293, 0.111, 20.123], [3.068, 3.651, 22.241], [0.662, 8.911, 24.246], [4.477, 8.91, 22.711], [6.925, 5.648, 20.117], [1.813, 0.16, 23.821], [1.789, 5.438, 15.216], [0.348, 7.164, 22.425], [8.016, 3.707, 20.084], [5.913, 8.914, 24.233], [8.352, 5.418, 24.172], [1.74, 9.086, 20.126], [8.322, 7.162, 22.218], [6.572, 3.667, 18.664], [9.434, 5.44, 20.562], [5.591, 0.164, 22.418], [0.086, 2.071, 18.73], [1.505, 9.55, 15.472], [2.962, 3.688, 16.36], [6.372, 1.762, 16.148], [10.409, 5.579, 16.803], [5.424, 7.483, 15.582], [7.534, 2.344, 13.009], [7.069, 5.679, 15.155], [10.486, 0.208, 14.896], [0.422, 1.658, 15.328], [1.968, 1.536, 15.471], [7.177, 8.972, 19.542], [4.903, 5.127, 16.48], [8.525, 3.946, 14.24], [6.641, 6.469, 17.512], [10.488, 2.717, 14.35], [7.374, 2.842, 15.874], [0.712, 7.732, 15.622], [7.714, 8.937, 16.216], [9.736, 0.156, 18.706], [5.937, 8.954, 17.507], [0.486, 6.17, 15.521], [6.203, 0.863, 14.875], [-0.145, 1.964, 16.71], [7.996, 7.82, 14.466], [5.976, 6.175, 16.117]]}, "notes_on_the_results": {"known_limit": "Where our DFT code holds a lanthanide's 4f shell in the core, it uses pslibrary's PAW files with an added f projector. That projector was set by agreement with VASP, so a repeat in VASP isn't wholly independent. "}, "run_times": ["melt and quench of 2 cells with the learned potential PET-MAD, 64 runs (168 atoms): 2,090 to 5,038 s each on 4 vCPUs (AMD EPYC, Intel Xeon).", "r²SCAN relaxation in our DFT code, 128 runs (168 atoms): 156 to 801 s each on 16 vCPUs (AMD EPYC, Intel Xeon).", "HSE06 single point in our DFT code, 4 runs (168 atoms): 459 to 855 s each on 16 vCPUs (AMD EPYC, Intel Xeon)."]}